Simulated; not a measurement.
{"formula": "CaGdNi2P2", "space_group": "P6_3/mmc", "property": "plasma frequency and Fermi velocity", "method": {"name": "r²SCAN", "program": "The DFT code and BoltzTraP2 26.3.1", "known_error": "In our tests on 28 metals, its plasma frequencies missed the measured ones by 13% in the median and were mostly too high, most of all in the magnets Fe and FeSn, at 1.7 and 2.6 times the measured."}, "notes": ["BoltzTraP2 interpolated the bands from 244 irreducible k-points. The sums over the Fermi surface are at 300 K, without spin–orbit coupling. The plasma frequency is Drude's, unscreened. All electrons are taken to have one mean free path λ, which isn't calculated. Correlations that make electrons heavier are left out.", "These are the figures of the magnetic order that is given, and can change much with that order.", "The remaining notes are on the crystal's structure and ground state.", "r²SCAN can choose the wrong magnetic order in a metal."], "caution": "The crystal's structure or ground state is in some doubt; see the notes after the results.", "values": {"plasma_frequency_eV": 3.82, "rms_fermi_velocity_1e5_m_per_s": 5.36, "resistivity_times_mean_free_path_1e-16_ohm_m2": 20.0, "lowest_plasma_frequency_eV": 0.89, "highest_plasma_frequency_eV": 4.64, "resistivity_times_mean_free_path_along_best_axis_1e-16_ohm_m2": 13.8, "resistivity_times_mean_free_path_along_worst_axis_1e-16_ohm_m2": 179, "spin_polarisation_of_current_percent": 3}, "structure": {"cell": {"a": 3.869, "c": 16.201}, "sites": [["Ca", "2a", 0, 0, 0], ["Gd", "2b", 0, 0, 0.25], ["Ni", "4f", "1/3", "2/3", 0.1299], ["P", "4f", "1/3", "2/3", 0.6264]], "relaxed_in": "r²SCAN", "starting_structure": "a calculated one, made by putting other elements into a structure from the Materials Project or the Crystallography Open Database and relaxing it with the learned potential PET-OMat"}, "ground_state": {"method": "r²SCAN", "program": "dft", "energy_above_hull_meV_per_atom": 0, "magnetic_order": "ferromagnetic", "kind_of_order_is_decided_in_this_method": false}, "notes_on_the_results": {"notes": ["The plasma frequency is 4.64 eV in the ab plane and 0.89 along c, with a root mean square of 3.82.", "The resistivity times λ is 13.8 × 10⁻¹⁶ Ω m² in the ab plane and 179 along c, with a harmonic mean of 20.0.", "The mean plasma frequency is 2.74 eV for the majority spin and 2.66 eV for the minority spin, which add in squares. In these sums the two spins have 0.22 and 0.12 states per eV and atom, with root-mean-square velocities of 4.77 and 6.33 × 10⁵ m/s. With one relaxation time, the current's spin polarisation is 3%, in favour of the majority spin.", "The remaining notes are on the crystal's structure and ground state.", "The magnetic order is undecided, since the lowest states are too close to rank with confidence."]}, "run_times": {"this_property": ["r²SCAN single point with band energies, 5 runs (12 atoms, 507 k-points, spin-polarised): from 10 s (bands at 99 k-points) to 41 s (bands at 320 k-points) on 16 vCPUs, summing to 2.4 min.", "BoltzTraP2, band interpolation and Boltzmann transport, 3 runs (12 atoms, 20 bands): from 6 s (38 irreducible k-points) to 9 s (244 irreducible k-points) on 4 vCPUs (AMD EPYC), summing to 21 s.", "Together these used 40 vCPU-minutes."]}}